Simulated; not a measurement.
{"material": "amorphous In₆₈Al₂₀Si₆Sn₆ oxide", "nominal_atomic_percent": {"Al": 7.81, "In": 26.56, "O": 60.94, "Si": 2.34, "Sn": 2.34}, "how_its_cells_were_made": "The learned potential PET-MAD-S 1.6 cooled 6 melts of about 99 atoms (starting temperature 3200 to 3500 K) at 69 to 78 K/ps, with its pressure corrected to DFT's, to 45% of their starting temperature, and then to 300 K in a few ps. VASP, in r²SCAN+rVV10 without spin, then relaxed each glass's atoms and volume at 0 K. Springs kept the hot anions from pairing. So fast a quench leaves more disorder than a real glass has, and the composition may really crystallise or unmix.", "cell": "Number 3 of 6. One cell's values scatter about the glass's.", "atoms_in_the_cell": {"Al": 7, "In": 27, "O": 61, "Si": 3, "Sn": 2}, "structure": {"method": "A learned potential's quench, last relaxed in r²SCAN+rVV10 by our DFT code.", "cubic_cell_side_angstrom": 10.736, "positions_angstrom": {"Al": [[0.83, 5.18, 3.1], [0.04, 6.19, 8.37], [10.67, 2.02, 9.25], [3.0, 8.83, 9.57], [2.82, 0.8, 9.38], [9.86, 8.25, 1.72], [3.93, 1.77, 6.35]], "In": [[9.38, 0.1, 3.75], [1.04, 10.52, 6.72], [2.7, 3.9, 8.58], [4.05, 4.69, 4.31], [6.62, 5.44, 10.73], [10.58, 9.8, 9.72], [7.02, 9.66, 10.31], [4.28, 7.36, 2.06], [7.29, 2.55, 1.55], [1.73, 9.86, 1.96], [5.34, 10.04, 7.37], [2.24, 1.93, 3.82], [9.07, 3.2, 4.99], [10.36, 7.86, 5.11], [6.01, 4.45, 6.87], [1.28, 4.39, 5.85], [5.91, 2.16, 9.23], [9.99, 5.11, 0.53], [6.25, 7.48, 5.42], [4.68, 0.47, 1.18], [8.11, 7.5, 8.06], [7.84, 5.59, 3.0], [3.68, 9.66, 4.47], [8.46, 0.04, 7.07], [4.9, 6.92, 8.65], [3.77, 3.57, 1.07], [6.22, 1.46, 4.33]], "O": [[10.62, 0.88, 10.69], [1.67, 2.06, 8.95], [2.14, 2.47, 1.73], [10.06, 7.34, 7.24], [2.72, 8.35, 3.03], [8.07, 4.45, 1.05], [2.88, 6.08, 5.8], [7.17, 8.99, 6.7], [3.78, 0.67, 7.88], [8.1, 1.37, 5.39], [0.63, 6.5, 10.01], [10.65, 3.33, 10.56], [6.64, 0.96, 0.18], [0.61, 0.71, 2.94], [4.23, 8.35, 6.23], [0.25, 2.66, 5.22], [7.32, 10.41, 3.53], [2.09, 4.18, 3.88], [10.31, 0.48, 8.08], [7.98, 7.43, 4.12], [10.34, 8.91, 3.26], [5.02, 0.25, 5.54], [9.47, 2.82, 8.25], [1.41, 6.06, 1.69], [4.27, 2.59, 4.66], [2.65, 4.83, 10.47], [1.77, 9.87, 8.72], [2.47, 0.6, 5.49], [5.51, 1.97, 2.43], [5.5, 2.49, 7.12], [4.01, 1.87, 10.27], [0.44, 8.8, 0.69], [1.63, 8.5, 5.93], [8.72, 9.16, 9.15], [5.67, 3.68, 0.29], [4.13, 5.27, 2.3], [4.75, 8.97, 9.11], [5.8, 5.43, 4.99], [6.75, 7.24, 9.78], [6.42, 6.74, 1.85], [2.78, 7.44, 8.17], [2.98, 10.27, 0.05], [6.85, 0.34, 8.42], [9.01, 1.63, 2.27], [8.37, 9.06, 1.22], [0.99, 4.92, 7.79], [10.45, 4.01, 2.45], [9.45, 6.57, 1.86], [9.95, 9.96, 5.69], [4.56, 4.92, 8.45], [5.55, 9.24, 1.18], [6.46, 6.51, 7.27], [7.55, 3.66, 3.68], [9.2, 5.48, 8.93], [3.37, 0.24, 2.84], [8.28, 4.43, 6.58], [5.31, 8.35, 3.77], [3.08, 7.44, 0.07], [7.15, 3.97, 8.89], [2.86, 3.2, 6.66], [0.1, 5.88, 4.57]], "Si": [[1.96, 6.23, 0.2], [2.81, 7.52, 6.52], [8.59, 4.12, 8.16]], "Sn": [[0.09, 2.19, 1.53], [6.97, 8.69, 2.62]]}}, "density": {"method": "The volume that VASP's r²SCAN+rVV10 gave after the learned potential's quench.", "known_error": "It was 4% from the measured density (root mean square) in 45 oxide glasses and dense films.", "g_per_cm3": 6.15}, "thermal_conductivity": {"method": "Calculated by the harmonic theory of Allen and Feldman, in r²SCAN+rVV10 without spin, by our plane-wave PAW DFT code. That relaxed the cell's atoms again at its volume, to 0.003 eV/Å, and found its force constants by perturbation theory, at 500 eV and Γ. They were interpolated to 4×4×4 wavevectors, with the long-ranged forces of the Born charges. A mode's diffusivity sums its couplings to the others by the heat flux, and we gave that sum's delta function a Gaussian's standard deviation of 1.2 meV, which is four spacings of the lower half of the modes. The modes have Bose–Einstein statistics, and the structure is frozen at every temperature. Anharmonicity, the long free paths of sound waves, any electrons' heat and a film's interfaces are left out.", "known_error": "It usually reads low, and it failed its check on films. For about 55 bulk oxide glasses at room temperature, it gave a median 0.8 of the measured value, and 0.65 to 1.1 for eight in ten. About a quarter of those were measured as diffusivities, which we multiplied by our own heat capacities. For 19 oxide and nitride films the median was 0.8 too, but that range was 0.5 to 1.6, and it predicted the changes between one laboratory's films no better than assuming none. In–Zn and In–Ga–Zn oxides read 0.45 to 0.75, and no oxide of Hf or Zr could be checked. Other temperatures are nearly unchecked, and the cold values can be much lower still, as Si₃N₄'s was at 100 K.", "at_300_k_w_per_m_k": 0.783, "along_x_y_and_z_at_300_k_w_per_m_k": [0.756, 0.791, 0.801], "by_temperature_w_per_m_k": {"100 K": 0.413, "150 K": 0.557, "200 K": 0.66, "250 K": 0.732, "300 K": 0.783, "400 K": 0.844, "500 K": 0.878, "600 K": 0.898}}, "dielectric_response": {"method": "Perturbation theory in r²SCAN+rVV10 by our DFT code, on a shifted 2×2×2 mesh, with the ions' part from the harmonic modes at Γ. One soft mode can dominate that part in a cell.", "known_error": "These weren't themselves checked against measurements. In 356 oxide cells both constants were a median 2% above those of a method in VASP, whose static constant erred by about 25% against measured oxides. That one was 1.6 to 1.8 times too high for five of nine films with much La or Zr, and only 0.4 to 0.6 of the four highest measured constants, those of Nb₂O₅, SrTa₂O₆, LaLuO₃ and a bismuth borate.", "electronic_dielectric_constant": 4.08, "static_dielectric_constant": 14.2, "mean_born_charges_e": {"Al": 2.9, "In": 3.27, "O": -2.07, "Si": 3.26, "Sn": 3.92}}, "run_times": ["r²SCAN+rVV10 relaxation, perturbation theory with a field and Allen–Feldman sums in our DFT code (100 atoms): 660 s on 16 vCPUs (AMD EPYC)."]}